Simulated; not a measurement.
{"formula": "Mg2SeS", "space_group": "P3m1", "property": "point defect", "of": {"defect": "interstitial Mg"}, "method": {"name": "r²SCAN supercell at one k-point, searched from several starting structures in PBEsol, corrected for its size, and set against HSE06's band edges", "program": "VASP 6.6.1, with our DFT code for the band edges and the permittivity, and pydefect 0.10.1 for the correction"}, "notes": ["Charges from +2 to 0 were calculated, in a supercell of 48 atoms whose images lie 10.6 Å apart. There, at one mean-value k-point, away from Γ, VASP relaxed seven defect structures with PBEsol, and then, with r²SCAN, the best at each charge that the defect held. A relaxation stops, often at its first step in the second functional, once it is predicted to gain under 4 meV more in the first or 8 meV in the second, and that gain is counted. One that runs out of steps may have up to 50 meV left. The size correction (after Kumagai and Oba) uses a static permittivity of 6.4 to 7.0 by axis.", "Aligned by the mean electrostatic potential, HSE06's valence-band top lies 0.37 eV below r²SCAN's, and its conduction-band bottom 0.04 eV below r²SCAN's, whose gap is 3.52 eV with the supercell's settings. Unless it is said below, a deep level stays put while those edges move, so its depth changes by that edge's shift.", "Only its likeliest places were calculated, so a lower one may have been missed. Only the nearest neighbours are listed, so longer bonds may be left out. HSE06 often makes so wide a gap too narrow, by a few tenths of an eV or, in the widest, by over 2 eV, so levels may lie further from one edge or both than is given, and one just inside the true gap may be missed. The edges' error also passes into the formation energies of charged states, and of those with a shallow or localised carrier.", "The remaining notes are on the crystal's structure and ground state.", "The gap in r²SCAN is typically 20 to 30% too narrow, by our tests."], "caution": "Some of these results are doubtful; see the notes after them.", "values": {"host_band_gap_eV": 3.86, "stable_charges": [2, 1], "further_charges_may_be_stable": true, "transition_levels": [{"charges": "+2/+1", "above_valence_band_eV": null, "below_conduction_band_eV": null}], "formation_energy_with_fermi_level_at_valence_band_top_eV": {"+2": -3.58, "+1": null}, "formation_energy_with_fermi_level_in_mid_gap_eV": 0.28, "growth_for_these_energies": {"favours_the_defect": "most", "chemical_potentials_from_elements_at_0_K_eV": {"Mg": 0.0}, "in_equilibrium_with": ["the phases into which the crystal would decompose, in its place", "elemental Mg"]}, "opposite_growth": {"chemical_potentials_from_elements_at_0_K_eV": {"Mg": -2.91}, "in_equilibrium_with": ["the phases into which the crystal would decompose, in its place", "solid MgSe from the Materials Project", "solid MgSe₂ from the Materials Project"], "adds_to_formation_energy_eV": 2.91}, "unpaired_electrons": {"+2": 0, "+1": 1}}, "structure": {"cell": {"a": 4.123, "c": 6.64}, "sites": [["Mg", "1a", 0, 0, 0], ["Mg", "1b", "1/3", "2/3", 0.4769], ["Se", "1a", 0, 0, 0.6111], ["S", "1b", "1/3", "2/3", 0.1073]], "relaxed_in": "r²SCAN", "starting_structure": "a calculated one from the Open Quantum Materials Database"}, "ground_state": {"method": "r²SCAN", "program": "our DFT code", "energy_above_hull_meV_per_atom": 21, "magnetic_order": "none"}, "notes_on_the_results": {"notes": ["It isn't known whether the defect can turn negative.", "At a charge of +2, it has 3 Se at 2.67 Å, 3 S at 2.79 Å and 3 Mg at 2.98 Å. At a charge of +1 the defect has the localised electron. 31% of its orbital is on one Mg, with 30% in all on three S and 19% in all on three Se nearby. The Mg's 3 bonds to Se, of 2.67 Å, shorten by 0.07 Å, and its 3 bonds to S, of 2.79 Å, lengthen by between 0.48 and 0.51 Å. The Mg moves 0.39 Å relative to those neighbours.", "At a charge of 0 it or the atoms near it can rearrange, but the best such structure that was found misses being stable by 0.13 eV where it comes nearest: it has 3 Se at 2.58 Å and 6 Mg at 2.83 to 3.14 Å.", "These energies put the crystal 21 meV per atom above its competing phases of other formulas, which is within the functional's error, so it is taken as level with them, which narrows the chemical potentials' range or fixes them.", "The following capture's numbers are only for information, and aren't settled, since the energy of one of its two charges isn't. At a charge of +1 the defect can capture a hole from the valence-band top, which frees 2.72 eV. The atoms then move, by 5.7 amu^½ Å in mass-weighted distance, and give 1.01 eV to phonons, so the emission peaks at 1.70 eV. Of that relaxation, 0.21 eV is the correction for the cell's size, mostly for the ions' polarisation beyond it. The motion and its forces are only those within the cell. By the forces that set off that motion, the phonons' mean energy is 29 meV, and so the Huang–Rhys factor is 34. That makes the band 0.41 eV wide at half its height in the cold, and 0.57 eV at 300 K. The two states' parabolas cross 0.71 eV up, which is the classical barrier to capture without light. Any error in HSE06's gap passes into these energies.", "These further numbers aren't settled. By r²SCAN's own states, at +2, +1 and 0, without the trapped one, (+1/0) lies 0.37 eV below the conduction-band bottom.", "At a charge of +1 the electron is loosely trapped. In our tests such ones came out up to 1.1 eV deeper than in HSE06, so that charge's energy and levels aren't settled. Whether a charge more negative than +1 is stable isn't known, since that turns on an energy that this method can't give.", "These numbers aren't settled, and are only for information. With the Fermi level at the valence-band top, the formation energy came out at −0.86 eV at a charge of +1 and 2.91 eV or less at 0. A bound isn't a run's energy, but that of the next charge with a weakly bound carrier added. A localised carrier's energy is from an orbital of the distorted cell without it, and moves with its band edge from r²SCAN to HSE06. Counted from the valence-band top, the runs put the level (+2/+1) at 2.71 eV.", "With the Fermi level less than 1.79 eV above the valence-band top its energy is below zero, so it would form until it had pushed the Fermi level back."], "on_the_method": {"known_error": "This sort of defect wasn't checked systematically, but donors' levels deeper than 0.1 eV were 0.4 eV from measured ones on average, and anion vacancies' 0.6 eV; formation energies were 0.5 eV off for Schottky and Frenkel pairs, nearly all in halides, and a like calculation of neutral oxygen vacancies was 0.8 eV off."}}, "run_times": {"this_property": ["Our DFT code, r²SCAN single point (4 atoms, 144 k-points): 3 s on 4 vCPUs (AMD EPYC).", "Our DFT code, HSE06 single point with band energies (4 atoms, 75 k-points, bands at 1 k-point): 10 s on 16 vCPUs (AMD EPYC).", "Our DFT code, r²SCAN single point with band energies (4 atoms, 240 k-points, bands at 4 k-points): 6 s on 4 vCPUs (AMD EPYC).", "Our DFT code, r²SCAN DFPT Γ-point phonons, permittivity and Born charges with their ground state (4 atoms, 144 k-points, further k-points of its own for the field's response): 18 s on 4 vCPUs (AMD EPYC).", "pydefect, finite-size charge corrections, 10 runs: 2 to 4 s each on 4 vCPUs (AMD EPYC), summing to 27 s.", "Its runs, timed or not, include those on the perfect crystal, and any on an element, but not those behind its hull of competing phases."]}}